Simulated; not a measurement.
{"formula": "Hg2BeTe3", "space_group": "Cmc2_1", "property": "Pockels effect", "method": {"name": "r²SCAN perturbation theory for χ⁽²⁾, the Raman tensors and the Born charges, and r²SCAN+rVV10 finite displacements for the vibrations at Γ, in a clamped cell at 0 K and at low optical frequency", "program": "The DFT code, with our own scripts for combining those by Veithen, Gonze and Ghosez's formula", "known_error": "In our tests on three crystals whose gaps in r²SCAN are under 1.5 eV, CdSe's r was 0.9 times the measured one, GaAs's 1.4 times, and CuCl's had the wrong sign."}, "notes": ["r is in Voigt's notation, with x, y and z along a, b and c. Symmetry gives the entries that aren't listed, and all change sign in the inverted crystal.", "Each largest value is over all polarisations of the light and directions of the field. The field's sense, which isn't given, is the one that makes r positive, and its parts' signs follow that.", "A field E changes the refractive index n by −n³rE/2.", "The tests that give the known error had no compound of Hg.", "The values leave out spin–orbit coupling.", "The remaining notes are on the crystal's structure and ground state.", "Without spin–orbit coupling, a narrow gap in r²SCAN+rVV10 of a compound of Sb, Te, Hg or Tl can be too wide as well as too narrow.", "With spin–orbit coupling a gap in r²SCAN+rVV10 is usually too narrow, so it needn't be nearer the real one than the gap without."], "values": {"largest_r_pm_per_V": 10.5, "largest_n3r_pm_per_V": 327, "largest_n3r_over_the_permittivity_along_the_field_pm_per_V": 20.6, "of_the_largest_r": {"light_polarised": "along c", "field": "along c", "electrons_part_pm_per_V": 6.53, "ions_part_pm_per_V": 4.0, "clamped_permittivity_along_the_field": 15.9, "vibrations_that_give_most": [{"frequency_cm-1": 72, "part_pm_per_V": 3.41, "kinetic_energy": "67% on Te and 28% on Hg"}, {"frequency_cm-1": 38, "part_pm_per_V": 1.41, "kinetic_energy": "74% on Hg and 25% on Te"}]}, "r_pm_per_V": {"r33": -10.5, "r13": 5.73, "r23": 5.34, "r51": 4.51, "r42": 4.45}, "electrons_parts_pm_per_V": {"r33": -6.53, "r13": 2.59, "r23": 2.93, "r51": 2.72, "r42": 3.09}, "ions_parts_pm_per_V": {"r33": -4.0, "r13": 3.14, "r23": 2.41, "r51": 1.79, "r42": 1.35}, "refractive_indices_for_light_polarised": {"along a": 3.223, "along b": 3.233, "along c": 3.146}}, "structure": {"cell": {"a": 13.102, "b": 7.596, "c": 7.195}, "sites": [["Hg", "8b", 0.1584, 0.1696, 0], ["Be", "4a", 0, 0.3459, 0.494], ["Te", "4a", 0, 0.3686, 0.8377], ["Te", "8b", 0.1506, 0.1866, 0.391]], "relaxed_in": "r²SCAN+rVV10", "starting_structure": "a calculated one from the Open Quantum Materials Database"}, "ground_state": {"method": "r²SCAN+rVV10", "program": "dft", "energy_above_hull_meV_per_atom": 13, "magnetic_order": "none"}, "notes_on_the_results": {"notes": ["The electrons' response keeps r²SCAN's own gap, which is about 0.8 eV on its k-mesh, though a mesh can miss the band edges. The cell is clamped, as above its acoustic resonances, so the part that a piezoelectric strain adds is left out.", "The product n³r is largest for about the same light and field as r.", "The ratio of n³r to the clamped permittivity along the field is largest for about the same light and field as r."]}, "run_times": {"this_property": ["r²SCAN DFPT Raman tensors and χ⁽²⁾ with their ground state (12 atoms, 36 k-points, 6×6×6 k-mesh for the density and further k-points of its own for the field's response): 24 min on 16 vCPUs (AMD EPYC).", "r²SCAN+rVV10 finite-difference Γ-point phonons with their ground state (12 atoms, 72 k-points): 3.3 min on 16 vCPUs (AMD EPYC).", "r²SCAN DFPT permittivity and Born charges with their ground state (12 atoms, 72 k-points, further k-points of its own for the field's response): 99 s on 16 vCPUs (AMD EPYC).", "Together these used 7.8 vCPU-hours."]}}